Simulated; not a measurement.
{"guest": "Sn", "face": "ZrSi₂(021)", "about": "Sn in place of Si, from the face inwards. That bears on whether it gathers at the face of a growing film of ZrSi2, or is buried in it. The face was cut from the crystal with a = 3.70, b = 14.79, c = 3.67 Å, with Si outermost.", "method": "Plane-wave PAW DFT in VASP 6.6.1, with its usual datasets at 450 eV. rev-vdW-DF2 made the structures, from the proposals of the learned potential PET-MAD. RPBE, BEEF-vdW and r²SCAN+rVV10 are single points on those, with all lengths scaled to each one's own lattice. The face is an ideal one, in a small cell with no other defect, and energies are electronic unless they say otherwise. The slab is Zr16Si32, 12.2 Å thick with its lowest 16 atoms held, in a cell of 0.61 nm² by 25.7 Å. Its k-mesh is 3×3 for structures and 4×5 shifted for energies, which are extrapolated from a Gaussian smearing of 0.2 eV, and have a dipole correction. The slab's runs have no spin, and each state was tested for a magnet from one start in rev-vdW-DF2. Against rev-vdW-DF2's, lengths are +0.7% in RPBE, +0.0% in BEEF-vdW, -0.2% in r²SCAN+rVV10. The guest is counted from solid α-Sn, and the atom that it replaces from solid Si, which needn't be in equilibrium with this compound.", "search": "One Si atom was replaced in each of 4 of its planes, which belong to 2 unlike sublattices. Energies are compared within each. At each site, PET-MAD relaxed 32 starts up to 1.5 Å off the site, and DFT the lowest one or two that stayed within 2.4 Å of it and left the other atoms on theirs. Any structure in which whole planes of the film had slid was set aside, even if lower, since these values are for the unfaulted film. The guest may be lower between the atoms, on top of the face, or where a neighbour has filled the site, none of which is sought here, and nor is any barrier.", "known_errors": ["Our check against measurements, mostly quoted ones, had only lone atoms in pure metals, with no halogen and only two on a lattice site. It added the interstitials' zero-point energies. For the deepest H's energy against the enthalpy of solution in the bulk, in 14 cases (H), rev-vdW-DF2 was off by a mean 0.11 eV (24% of their mean size), and by 21% in the changes between them, which met our mark. The first figure is 42% in RPBE, 52% in BEEF-vdW and 23% in r²SCAN+rVV10. For the face's state against the deepest, beside the enthalpy of segregation, in 15 cases (C, S, Si and H), rev-vdW-DF2 was off by a mean 0.29 eV (23% of their mean size), and by 56% in the changes between them, which missed our mark. The first figure is 25% in RPBE, 25% in BEEF-vdW and 30% in r²SCAN+rVV10. Those on a lattice site were off by 0.70 eV (50%) and 0.75 eV (79%), against measurements that we had marked beforehand as weak.", "In random samples, the differences between a case's states and tops moved by a mean 0.01 eV (1% of their mean size) and at most 0.10 eV, in 174 cases, with two more k-points each way in rev-vdW-DF2. Lone atoms' formation energies then moved by a mean 0.01 eV (1% of their mean size) and at most 0.14 eV, in 171 cases. The Bader charges' grid wasn't tested.", "Our DFT code, a second code with its own datasets, differed on the energies between states and tops by a mean 0.02 eV (1% of their mean size) and at most 0.14 eV, in 122 cases, and in r²SCAN+rVV10 by a mean 0.02 eV (1% of their mean size) and at most 0.15 eV, in 122 cases. It didn't repeat the formation energies.", "On lattice sites, a larger slab moved those differences in rev-vdW-DF2 by a mean 0.11 eV (13% of their mean size) and at most 0.53 eV, in 18 cases, and the formation energies by a mean 0.09 eV (5% of their mean size) and at most 0.59 eV, in 20 cases.", "Between the atoms, a larger slab moved those differences in rev-vdW-DF2 by a mean 0.08 eV (4% of their mean size) and at most 0.37 eV, in 9 cases, and the formation energies by a mean 0.05 eV (4% of their mean size) and at most 0.20 eV, in 9 cases.", "With three times the starts, on the same potential, 1 of 119 states and 1 of 15 tops were new or over 0.05 eV lower."], "sites": [{"site_under_the_outermost_atoms_Å": 0.0, "sublattice": "A", "the_guest_lies": "in the site", "formation_energy_eV": {"rev-vdW-DF2": -0.25, "RPBE": -0.15, "BEEF-vdW": -0.23, "r²SCAN+rVV10": -0.2, "range": "0.10 eV, 48% of their mean size", "signs": "agree"}, "energy_over_that_at_5.6_Å_eV": {"rev-vdW-DF2": -1.52, "RPBE": -1.58, "BEEF-vdW": -1.71, "r²SCAN+rVV10": -1.54, "range": "0.19 eV, 12% of their mean size", "signs": "agree"}, "in_rev-vdW-DF2": {"move_off_the_site_Å": 0.47, "height_over_the_clean_face's_outermost_atoms_Å": 0.46, "nearest_neighbours_Å": {"Si": [2.7], "Zr": [3.07, 3.08, 3.1, 3.1]}, "bader_charge_e": -0.37, "largest_move_of_a_film_atom_Å": 0.11, "it_and_its_neighbours_Å": "Sn 0.00 0.00 0.46; Si -0.23 -0.05 -2.22; Zr -1.40 -2.24 -1.11; Zr -2.23 1.43 -1.10; Zr 1.26 2.22 -1.29; Zr 2.10 -1.46 -1.30"}}, {"site_under_the_outermost_atoms_Å": 0.4, "sublattice": "B", "the_guest_lies": "in the site", "formation_energy_eV": {"rev-vdW-DF2": -0.44, "RPBE": -0.32, "BEEF-vdW": -0.4, "r²SCAN+rVV10": -0.4, "range": "0.12 eV, 31% of their mean size", "signs": "agree"}, "energy_over_that_at_5.3_Å_eV": {"rev-vdW-DF2": -1.08, "RPBE": -1.08, "BEEF-vdW": -1.18, "r²SCAN+rVV10": -1.0, "range": "0.18 eV, 17% of their mean size", "signs": "agree"}, "in_rev-vdW-DF2": {"move_off_the_site_Å": 0.49, "height_over_the_clean_face's_outermost_atoms_Å": 0.08, "nearest_neighbours_Å": {"Si": [2.83, 2.83], "Zr": [2.98, 3.13, 3.13]}, "bader_charge_e": -0.2, "largest_move_of_a_film_atom_Å": 0.07, "it_and_its_neighbours_Å": "Sn 0.00 0.00 0.08; Si 0.31 1.97 -1.93; Si 1.12 -1.65 -1.93; Zr 2.67 0.59 -1.10; Zr -1.62 -2.30 -1.30; Zr -2.44 1.38 -1.31"}}, {"site_under_the_outermost_atoms_Å": 5.3, "sublattice": "B", "the_guest_lies": "in the site", "formation_energy_eV": {"rev-vdW-DF2": 0.65, "RPBE": 0.75, "BEEF-vdW": 0.78, "r²SCAN+rVV10": 0.6, "range": "0.18 eV, 26% of their mean size", "signs": "agree"}, "in_rev-vdW-DF2": {"move_off_the_site_Å": 0.03, "height_over_the_clean_face's_outermost_atoms_Å": -5.25, "nearest_neighbours_Å": {"Si": [2.72, 2.72, 2.72, 2.72], "Zr": [2.88, 2.9, 2.91, 2.91]}, "bader_charge_e": -0.28, "largest_move_of_a_film_atom_Å": 0.15, "it_and_its_neighbours_Å": "Sn 0.00 0.00 -5.25; Si -0.40 -2.07 -3.55; Si -1.25 1.70 -3.55; Si 0.42 2.05 -6.99; Si 1.26 -1.68 -6.99; Zr -2.72 -0.61 -4.56; Zr 1.50 2.29 -4.28; Zr 2.33 -1.43 -4.27; Zr -1.08 -0.24 -7.95"}}, {"site_under_the_outermost_atoms_Å": 5.6, "sublattice": "A", "the_guest_lies": "in the site", "formation_energy_eV": {"rev-vdW-DF2": 1.27, "RPBE": 1.42, "BEEF-vdW": 1.48, "r²SCAN+rVV10": 1.34, "range": "0.21 eV, 15% of their mean size", "signs": "agree"}, "in_rev-vdW-DF2": {"move_off_the_site_Å": 0.16, "height_over_the_clean_face's_outermost_atoms_Å": -5.59, "nearest_neighbours_Å": {"Si": [2.61, 2.71], "Zr": [2.78, 2.78, 2.81, 2.81, 3.06, 3.06]}, "bader_charge_e": -0.57, "largest_move_of_a_film_atom_Å": 0.22, "it_and_its_neighbours_Å": "Sn 0.00 0.00 -5.59; Si 2.36 0.53 -6.59; Si 0.89 0.20 -3.04; Zr -1.01 -2.20 -4.22; Zr -1.85 1.56 -4.22; Zr 0.67 -1.80 -7.64; Zr -0.16 1.91 -7.64; Zr 1.74 2.30 -4.58; Zr 2.56 -1.34 -4.57"}}], "doubts": ["Some of these results are doubtful; see the notes after them."], "notes_on_the_results": {"doubts": ["The state at 5.3 Å wasn't fully relaxed, and has a force of 0.11 eV/Å."]}, "run_times": ["rev-vdW-DF2 single points on a crystal at several volumes in VASP, 3 runs (2 to 6 atoms): 395 to 877 s each on 16 vCPUs (AMD EPYC).", "RPBE single points on a crystal at several volumes in VASP, 3 runs (2 to 6 atoms): 23 to 248 s each on 16 vCPUs (AMD EPYC, Intel Xeon).", "BEEF-vdW single points on a crystal at several volumes in VASP, 3 runs (2 to 6 atoms): 395 to 932 s each on 16 vCPUs (AMD EPYC, Intel Xeon).", "r²SCAN+rVV10 single points on a crystal at several volumes in VASP, 3 runs (2 to 6 atoms): 303 to 2,069 s each on 16 vCPUs (AMD EPYC).", "a search with the learned potential PET-MAD, 5 runs (48 atoms): 35 to 40 s each on 16 vCPUs (AMD EPYC, Intel Xeon).", "rev-vdW-DF2 relaxation of a slab in VASP, with the learned potential PET-MAD choosing the steps, 6 runs (48 atoms): 374 to 1,000 s each on 16 vCPUs (AMD EPYC, Intel Xeon).", "rev-vdW-DF2 single point on a slab in VASP, with Bader's charges by critic2, 5 runs (48 atoms): 431 to 776 s each on 16 vCPUs (AMD EPYC, Intel Xeon).", "RPBE, BEEF-vdW and r²SCAN+rVV10 single points on a slab in VASP, 5 runs (48 atoms): 1,363 to 2,637 s each on 16 vCPUs (AMD EPYC, Intel Xeon).", "rev-vdW-DF2 test for spin in VASP, 5 runs (48 atoms): 813 to 3,644 s each on 16 vCPUs (AMD EPYC)."]}